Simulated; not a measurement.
{"property": "capture of carriers at a defect's level", "host": "wurtzite AlN", "formula": "AlN", "space_group": "P6_3mc", "defect": "an interstitial N next to an interstitial N", "symbol": "N_i–N_i", "level": "(+2/+1)", "series": ["Capture at the levels of N_i–N_i in wurtzite AlN", "Capture at the (+2/+1) level of N_i in wurtzite AlN, alone and with a neighbouring defect"], "method": "Every value is calculated by DFT, and not measured, in our plane-wave PAW DFT code. Each is under its method's name: the screened hybrid HSE06; DD-r²SCAN, which is r²SCAN with a share of 1/ε∞ = 0.236 of unscreened exact exchange; the middle-range hybrid HISS; or plain r²SCAN, whose gap is too narrow. The cell has 160 sites, on r²SCAN's lattice, with one mean-value k-point and smooth cutoffs centred on 480 eV (HSE06 and HISS) and 510 eV (DD-r²SCAN and r²SCAN). Each charge's start came from a search of many sites, shapes and spins in r²SCAN and HSE06, on an earlier build. HSE06 relaxed those starts. To find two states that a downhill path joins, one charge's structure is then given the other charge and relaxed. Each method relaxed both states at those spins, and followed each along the line through the minima, with closed shells kept unpolarised. Lower electronic states were searched for at both minima's structures, and not at the other points. The points take a looser SCF tolerance than the default, which moved a test's energy by under 0.2 meV. Where the carrier leaves its orbital on the defect, the difference of the two curves is extended as a straight line. Levels have Kumagai and Oba's correction (Phys. Rev. B 89, 195205), and count from that method's own band edges. The ions beyond the cell are added, as a second vibration that a point charge displaces, to the relaxation energies, Huang–Rhys factors, light, barriers and cross-sections. Cross-sections follow Alkauskas, Yan and Van de Walle (Phys. Rev. B 90, 075202), on each method's anharmonic curves. All take HSE06's electron–phonon coupling with the bands within 26 meV of the edge, uncorrected for the cell's charge, and a point charge's Sommerfeld factor at HSE06's harmonic mean mass. That analysis is by our own code. There is no spin–orbit coupling, dispersion term, vibrational entropy or narrowing of the gap by vibrations.", "lab_check": {"result": "This kind missed most of the marks that were set before it was compared with measurements. Only its levels passed. The figures are HSE06's, mostly for Si, Ge and GaN, and no gate oxide or silicon nitride was checked.", "levels": "Passed in HSE06 and DD-r²SCAN, and missed in the other two. 55 of 57 were found, and missed by 0.13 eV on average (10% of the gap), and by up to 0.67. DD-r²SCAN's missed by 0.13, HISS's by 0.18 and r²SCAN's by 0.28. Differences within a host missed by 0.14 eV, which is 90% of their mean size, though those over 0.2 eV had the right sign in 93% of pairs. The only three in oxides (Ga₂O₃ and ZnO) were all about 0.4 eV too shallow (34 to 71% of their depth). HSE06's gaps of GaN and AlN are 8% too narrow, and the other hybrids' 5 to 16% too wide. Oxides' gaps may be further off.", "relaxation_energies": "Missed. 20 were too large by 0.17 eV on average (53% of the measured mean), as an offset and not a factor, and the other hybrids' were larger still. In GaN about 0.07 eV of that comes from how the measured ones are defined. Changes within a host were good to 28%, and those over 0.1 eV had the right sign in 96% of pairs. Ten phonon energies were 37% too low, largely as they leave out the ions beyond the cell.", "light": "Missed. All 16 energies were too low, by 0.45 eV on average (17%; DD-r²SCAN's missed by 12% and HISS's by 11%) and by up to 1.3 in ZnO, though changes over 0.2 eV within a host all had the right sign. Ten widths in GaN were within 11% on average, but their order was unreliable.", "cross_sections": "Missed badly. 30 of 44 got a value. The 16 that release under three times their relaxation energy were off by a median factor of 10, and by up to 10⁵. The other 14 were off by a median factor of about 6,000, and by up to 10¹⁰ or more, nearly all too low, as were all 7 at attractive centres.", "barriers": "Missed. The cross-sections' own had a value for only 11, which missed by 0.02 eV on average, or as much as their size. Of the 16 classical barriers on the curves, 8 were under 0.1 eV, and the rest were 0.12 to 2.3 eV. So a high barrier or a small cross-section here doesn't show that the real capture is slow."}, "known_error": "A random sample, of 69 levels of 25 defects, was repeated in HSE06 in a cell about twice as large, at one k-point. In gaps over 2 eV the levels moved by 0.3% of the gap on average, the relaxation energies by 1.5% of their mean and the barriers by 5% of theirs. In narrower gaps those were 1.3%, 7% and 27%, the last mostly in a few cases. Cross-sections typically moved under twofold, but at worst by over 10⁵ (in Ge). By the later, fuller set of those repeats, about one in nine distances between the minima, and one in seven Huang–Rhys factors, moved by 10% or more. Searching 26 crossings in all coordinates changed their barriers by about 20% of their mean, and lowered 5 by over 0.1 eV. In a small cell, VASP's HSE06 repeated 172 sums of the two relaxation energies to 0.3% of their mean in the wider gaps, and to 0.5% in the narrower. In one more it ended in another electronic state, and was 55% higher. A barrier that rests on an extended curve is rough. Searching 61 defects again, with three times the random moves, found a lower state at 7 of their 183 stable charges (4%).", "definitions": "Q is the mass-weighted distance along the straight line from the higher charge's minimum (x = 0) to the lower's (x = 1). A charge's relaxation energy is its energy at the other's structure above its own minimum. Its phonon energy is from the cell's curvature along Q about that minimum, and its Huang–Rhys factor counts the phonons in its relaxation. A barrier on the curves is the least classical energy at which the two states meet, with the carrier at its band's edge. Tunnelling or a crossing off the line can make a real activation energy far lower, and a repulsive centre's field adds to it. Marcus's is (released − λ)²/4λ, for the mean relaxation energy λ, where the two are within twofold. A capture is inverted if it releases more than the final charge's relaxation energy. Light's energies are vertical ones, between the level and that band's edge. They're given where they lie in the gap and both charges keep the carrier on the defect, and don't show that it glows. A width is at half height, for a Gaussian. It takes one vibration along the line for all those in the cell, and so is narrower than they would give wherever soft and stiff ones both take part. A cross-section is for direct capture by many phonons alone, into one final structure, and is the coefficient over √(3kT/m), with the density-of-states mass. It leaves out capture through excited or hydrogen-like states, other vibrations, Auger capture and light, so a real one can be far larger. The carrier is taken to be in its band, though many oxides trap holes by themselves. A host's atom between the sites, with an empty site beside it, has sometimes just swung aside by about 1 Å, with its bonds whole. A small v is a vacancy.", "band_gap_eV": {"HSE06": 5.59, "DD-r²SCAN": 6.65, "HISS": 6.62, "r²SCAN": 4.91}, "level_above_valence_band_eV": {"HSE06": 2.12, "DD-r²SCAN": 2.48, "HISS": 2.41, "r²SCAN": 1.6}, "distance_between_the_minima_u½Å": {"HSE06": 1.46, "DD-r²SCAN": 1.41, "HISS": 1.3, "r²SCAN": 1.56}, "longest_move_of_an_atom_Å": {"HSE06": 0.24, "DD-r²SCAN": 0.23, "HISS": 0.19, "r²SCAN": 0.27}, "part_of_each_relaxation_energy_from_ions_beyond_the_cell_eV": 0.2, "states": [{"charge": 2, "net_spin_μB": 0, "structure_in_HSE06": "One N lies 0.94 Å from a 4-fold site of Al, with 2 N at 1.26 to 1.34 Å and 1 Al at 1.84 Å. One N lies 0.98 Å from a 4-fold site of N, with 2 N at 1.26 to 1.36 Å and 1 Al at 1.88 Å. Those two atoms are 1.26 Å apart. Of the host's other atoms, these have drawn together: Al–Al from 3.11 to 2.61 Å and Al–Al from 3.11 to 2.61 Å. Of the host's other atoms, these have drawn apart: N–Al from 1.89 to 2.99 Å and N–Al from 1.89 to 2.88 Å.", "relaxation_energy_eV": {"HSE06": 1.14, "DD-r²SCAN": 1.17, "HISS": 1.15, "r²SCAN": 1.12}, "phonon_energy_meV": {"HSE06": 59, "DD-r²SCAN": 62, "HISS": 67, "r²SCAN": 56}, "Huang_Rhys_factor": {"HSE06": 18.0, "DD-r²SCAN": 18.0, "HISS": 16.0, "r²SCAN": 18.0}}, {"charge": 1, "net_spin_μB": 1, "structure_in_HSE06": "One N lies between the sites, with 2 N at 1.34 to 1.39 Å and 1 Al at 1.78 Å. One N lies 0.96 Å from a 4-fold site of N, with 2 N at 1.34 to 1.39 Å and 2 Al at 1.81 to 2.28 Å. Those two atoms are 1.34 Å apart. Of the host's other atoms, these have drawn apart: N–Al from 1.89 to 2.95 Å and N–Al from 1.89 to 2.89 Å.", "relaxation_energy_eV": {"HSE06": 0.92, "DD-r²SCAN": 0.96, "HISS": 1.0, "r²SCAN": 0.87}, "phonon_energy_meV": {"HSE06": 61, "DD-r²SCAN": 64, "HISS": 68, "r²SCAN": 57}, "Huang_Rhys_factor": {"HSE06": 14.0, "DD-r²SCAN": 14.0, "HISS": 13.0, "r²SCAN": 13.0}}], "electron_capture": {"reaction": "N_i–N_i(+2) + e⁻ → N_i–N_i(+1)", "centre": "attractive", "energy_released_eV": {"HSE06": 3.47, "DD-r²SCAN": 4.17, "HISS": 4.21, "r²SCAN": 3.31}, "barrier_on_the_curves_eV": {"HSE06": "not found, as the level stops moving", "DD-r²SCAN": "not found, as the level stops moving", "HISS": "not found, as the level stops moving", "r²SCAN": "not found, as the level stops moving"}, "Marcus's_barrier_eV": {"HSE06": 1.44, "DD-r²SCAN": 2.25, "HISS": 2.29, "r²SCAN": 1.35}, "emitted_light_eV": {"HSE06": 2.55, "DD-r²SCAN": 3.21, "HISS": 3.21, "r²SCAN": 2.44}, "its_width_at_0_K_eV": {"HSE06": 0.5, "DD-r²SCAN": 0.53, "HISS": 0.58, "r²SCAN": 0.46}, "absorbed_light_that_frees_the_carrier_eV": {"HSE06": 4.62, "DD-r²SCAN": 5.34, "HISS": 5.36, "r²SCAN": 4.42}, "no_cross_section": "The curves give none."}, "hole_capture": {"reaction": "N_i–N_i(+1) + h⁺ → N_i–N_i(+2)", "centre": "repulsive", "energy_released_eV": {"HSE06": 2.12, "DD-r²SCAN": 2.48, "HISS": 2.41, "r²SCAN": 1.6}, "barrier_on_the_curves_eV": {"r²SCAN": 0.06}, "Marcus's_barrier_eV": {"HSE06": 0.29, "DD-r²SCAN": 0.47, "HISS": 0.41, "r²SCAN": 0.09}, "emitted_light_eV": {"HSE06": 0.98, "DD-r²SCAN": 1.31, "HISS": 1.26, "r²SCAN": 0.48}, "its_width_at_0_K_eV": {"HSE06": 0.67, "DD-r²SCAN": 0.69, "HISS": 0.71}, "absorbed_light_that_frees_the_carrier_eV": {"HSE06": 3.04, "DD-r²SCAN": 3.44, "HISS": 3.4, "r²SCAN": 2.47}, "doubts_on_the_cross_section": "With the coupling at N_i–N_i(+1) instead, HSE06 gives 2e-23 cm².", "direct_multiphonon_cross_section_at_300_K_cm²": {"HSE06": 7.9e-21, "DD-r²SCAN": 5.3e-22, "HISS": 9.4e-22, "r²SCAN": 1.6e-19}, "its_range_among_the_hybrids_in_decades": 1.2, "in_HSE06": {"coupling_eV_per_u½Å": 0.0089, "coupling_taken_at": "N_i–N_i(+2)", "Sommerfeld_factor_at_300_K": 0.0011, "coefficient_at_300_K_cm³_per_s": 7.3e-14, "cross_section_cm²": {"150 K": 6.9e-22, "450 K": 3.3e-20}, "its_activation_energy_near_300_K_eV": 0.09}}, "agreement_between_methods": {"the_level_lies": {"in the gap's lower half": "HSE06, DD-r²SCAN, HISS and r²SCAN"}, "the_electron's_capture_is": {"inverted": "HSE06, DD-r²SCAN, HISS and r²SCAN"}, "the_hole's_capture_is": {"inverted": "HSE06, DD-r²SCAN, HISS and r²SCAN"}, "range_of_λ_among_the_hybrids_as_percent_of_its_mean": 4}, "atoms_in_HSE06": {"orbital_that_takes_the_carrier": "By Löwdin's projections at x = 0.5 and one k-point, which can make like atoms differ, it has 35% on N2 (mostly p), 32% on N1 (mostly p), 8% on N3 (mostly p) and 7% on N4 (mostly p), and 1% on the half of the atoms that is furthest from the defect.", "bonds_and_near_distances_that_change_most_Å_from_+2_to_+1": ["Al4–N1 2.570 → 2.341", "N1–N2 1.257 → 1.339", "Al5–Al1 2.608 → 2.676", "N2–Al2 1.879 → 1.811", "Al3–N3 1.943 → 1.882", "N3–N1 1.335 → 1.392"], "columns": "atom | place at x = 0, in Å from the defect's middle | move to x = 1, in Å | moments at x = 0 and 1, in μB | Bader charges likewise", "nearest_atoms": ["N1 | 0.00 0.06 -0.63 | -0.23 0.03 0.03 | 0.00 0.29 | -0.40 -0.64", "N2 | 0.00 -0.06 0.63 | 0.08 0.01 0.07 | 0.00 0.37 | -0.38 -0.57", "N3 | 0.00 1.22 -1.27 | 0.02 0.05 -0.01 | 0.00 0.06 | -1.37 -1.53", "N4 | 0.00 -1.37 0.97 | 0.00 -0.04 0.02 | 0.00 0.07 | -1.42 -1.54", "Al1 | 0.00 -1.75 -0.95 | -0.05 0.10 0.03 | 0.00 0.02 | 2.48 2.48", "Al2 | 0.00 1.37 1.85 | 0.02 -0.01 -0.01 | 0.00 0.03 | 2.48 2.48", "Al3 | 1.69 1.99 -0.70 | -0.02 -0.03 0.01 | 0.00 0.01 | 2.48 2.48", "Al4 | -1.69 1.99 -0.70 | 0.05 -0.03 -0.01 | 0.00 0.02 | 2.48 2.49", "Al5 | 1.68 -3.73 -0.72 | -0.03 0.02 0.00 | 0.00 0.00 | 2.48 2.48"]}, "curves_in_HSE06": {"columns": "x | Q in u½Å | the cell's energy in eV above its own minimum, of N_i–N_i(+2) | of N_i–N_i(+1). Brackets mark a point that the curve leaves out, as one charge's electrons are changing their state there or before it, and a dash one that wasn't obtained.", "points": ["-1.77 | -2.58 | 2.616 | (3.663)", "-1.30 | -1.90 | 1.405 | 2.571", "-0.84 | -1.22 | 0.592 | 1.800", "-0.39 | -0.57 | 0.132 | 1.201", "0.00 | 0.00 | 0.000 | 0.722", "0.25 | 0.36 | 0.057 | 0.445", "0.50 | 0.73 | 0.230 | 0.214", "0.75 | 1.09 | 0.526 | 0.057", "1.00 | 1.46 | 0.944 | 0.000", "1.40 | 2.03 | 1.851 | 0.160", "1.76 | 2.57 | 2.922 | 0.606", "2.16 | 3.14 | 4.245 | 1.392", "2.58 | 3.76 | (5.792) | 2.579"]}, "host_crystal": {"primitive_cell_Å": ["3.1071 0.0000 0.0000", "-1.5536 2.6908 0.0000", "0.0000 0.0000 4.9789"], "supercell_matrix": [[-4, 0, 0], [1, -2, 2], [2, 5, 0]], "nearest_image_Å": 12.4, "means_over_directions_in_r²SCAN": {"optical_permittivity": 4.24, "static_permittivity": 8.23, "mean_longitudinal_optical_phonon_meV": 113}, "masses_of_one_band_and_valley_in_HSE06": {"electron": {"density_of_states": 0.3, "harmonic_mean": 0.3}, "hole": {"density_of_states": 1.6, "harmonic_mean": 0.64}}}, "notes_on_the_results": {"notes_with_values_in_HSE06_unless_they_name_another_method": ["In HSE06, DD-r²SCAN, HISS and r²SCAN the level stops moving along the line before it reaches the conduction band. An excited state, which an extended curve may follow, or other motions could still take it there, so this doesn't show that electrons are captured slowly."]}, "run_times": ["HSE06 relaxation and search for lower electronic states in our DFT code, 3 runs (162 atoms): 15 to 20 s each on one H100.", "HSE06 in our DFT code: both charges' relaxations, the points of both curves, and the searches for lower electronic states (162 atoms): 115 s on one H100.", "HSE06 relaxation of the perfect supercell, and band edges in the primitive cell, in our DFT code (160 atoms): 16 s on one H200.", "HSE06 electron–phonon couplings with the band edges in our DFT code (162 atoms): 72 s on one H100.", "DD-r²SCAN in our DFT code: both charges' relaxations, the points of both curves, and the searches for lower electronic states (162 atoms): 135 s on one H100.", "DD-r²SCAN relaxation of the perfect supercell, and band edges in the primitive cell, in our DFT code (160 atoms): 17 s on one H200.", "HISS in our DFT code: both charges' relaxations, the points of both curves, and the searches for lower electronic states (162 atoms): 181 s on one H100.", "HISS relaxation of the perfect supercell, and band edges in the primitive cell, in our DFT code (160 atoms): 34 s on one H200.", "r²SCAN in our DFT code: both charges' relaxations, the points of both curves, and the searches for lower electronic states (162 atoms): 577 s on 32 vCPUs (AMD EPYC 9755).", "r²SCAN relaxation of the perfect supercell, and band edges in the primitive cell, in our DFT code (160 atoms): 12 s on one H200."]}